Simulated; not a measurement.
{"formula": "Ca2PtSi2", "space_group": "P4/mbm", "property": "plasma frequency and Fermi velocity", "method": {"name": "r²SCAN", "program": "The DFT code and BoltzTraP2 26.3.1", "known_error": "In our tests on 28 metals, its plasma frequencies missed the measured ones by 13% in the median and were mostly too high, most of all in the magnets Fe and FeSn, at 1.7 and 2.6 times the measured."}, "notes": ["BoltzTraP2 interpolated the bands from 675 irreducible k-points. The sums over the Fermi surface are at 300 K, without spin–orbit coupling. The plasma frequency is Drude's, unscreened. All electrons are taken to have one mean free path λ, which isn't calculated. Correlations that make electrons heavier are left out."], "caution": "The crystal's structure or ground state is in some doubt; see the notes after the results.", "structure": {"cell": {"a": 6.508, "c": 4.671}, "sites": [["Ca", "4g", 0.173, 0.673, 0], ["Pt", "2b", 0, 0, 0.5], ["Si", "4h", 0.3662, 0.8662, 0.5]], "relaxed_in": "r²SCAN", "starting_structure": "a calculated one from the Alexandria database"}, "values": {"plasma_frequency_eV": 2.7, "rms_fermi_velocity_1e5_m_per_s": 3.93, "resistivity_times_mean_free_path_1e-16_ohm_m2": 32.1, "lowest_plasma_frequency_eV": 1.76, "highest_plasma_frequency_eV": 3.07, "resistivity_times_mean_free_path_along_best_axis_1e-16_ohm_m2": 26.3, "resistivity_times_mean_free_path_along_worst_axis_1e-16_ohm_m2": 57.2}, "ground_state": {"method": "r²SCAN", "program": "dft", "energy_above_hull_meV_per_atom": 81, "magnetic_order": "none"}, "notes_on_the_results": {"notes": ["The plasma frequency is 3.07 eV in the ab plane and 1.76 along c, with a root mean square of 2.70. On their own k-mesh, these sums have 0.36 states per eV and atom at the Fermi level.", "The resistivity times λ is 26.3 × 10⁻¹⁶ Ω m² in the ab plane and 57.2 along c, with a harmonic mean of 32.1.", "The remaining notes are on the crystal's structure and ground state.", "Another structure of this formula, one from OQMD in space group C2/m, lies 47 meV per atom below the crystal."]}, "run_times": {"this_property": ["r²SCAN single point with band energies (10 atoms, 216 k-points, bands at 48 k-points): 15 s on 4 vCPUs (Intel Xeon).", "r²SCAN single point with band energies, 6 runs (10 atoms, 216 k-points): from 6 s (bands at 110 k-points) to 16 s (bands at 320 k-points) on 16 vCPUs, summing to 78 s.", "BoltzTraP2, band interpolation and Boltzmann transport, 4 runs (10 atoms): from 2 s (6 bands, 48 irreducible k-points) to 4 s (4 bands, 675 irreducible k-points) on 4 vCPUs (AMD EPYC), summing to 11 s.", "Together these used 23 vCPU-minutes."]}}